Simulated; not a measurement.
{"formula": "EuCuTeF", "space_group": "P4/nmm", "property": "surface energy and band edges", "of": {"face": "(1 0 1)", "termination": "Eu, with CuF at 0.58 Å beneath it as cut"}, "method": {"name": "r²SCAN on a slab", "program": "dft"}, "notes": ["The cut breaks 9.4 Eu–Te (3.37 Å), 4.7 Cu–Te (2.65 Å) and 4.7 Eu–F (2.51 Å) bonds per nm², besides 4.7 Cu–Cu (2.97 Å) contacts, for the two new faces together.", "The slab is bare and stoichiometric. A learned potential (PET-OMat) chose its cut and starting positions, from which r²SCAN relaxed it, with its middle held.", "The values leave out spin–orbit coupling.", "The remaining notes are on the crystal's structure and ground state.", "r²SCAN can make the volume of a compound of divalent Eu 5% too small.", "r²SCAN puts europium's filled 4f states too high, so the real gap may be much wider than r²SCAN's.", "With spin–orbit coupling a gap in r²SCAN is usually too narrow, so it needn't be nearer the real one than the gap without.", "r²SCAN can choose the wrong magnetic order, or give one to a crystal that really has none."], "caution": "Some of these results are doubtful; see the notes after them.", "values": {"surface_energy_J_per_m2": null, "ionisation_energy_eV": null, "electron_affinity_eV": null}, "structure": {"origin_choice": 2, "cell": {"a": 4.205, "c": 9.148}, "sites": [["Eu", "2c", 0.25, 0.25, 0.3493], ["Cu", "2a", 0.75, 0.25, 0], ["Te", "2c", 0.25, 0.25, 0.8232], ["F", "2b", 0.75, 0.25, 0.5]], "relaxed_in": "r²SCAN", "starting_structure": "a calculated one from the Materials Project", "slab": {"atoms": 40, "thickness_A": 19.1, "surface_cell": {"a": 4.21, "b": 10.07, "gamma": 90.0}}}, "ground_state": {"method": "r²SCAN", "program": "dft", "energy_above_hull_meV_per_atom": 37, "magnetic_order": "ferromagnetic", "kind_of_order_is_decided_in_this_method": false}, "notes_on_the_results": {"notes": ["More than 3.5 Å below the face, neighbouring atoms move 0.5 Å against each other as the slab relaxes, so it may no longer be a piece of this crystal. So its figures are unreliable, and none is given as a value.", "The remaining notes are on the crystal's structure and ground state.", "Going by its formulas, the lowest mixture of competing phases holds more trivalent Eu than the crystal does. r²SCAN binds that ion too weakly, and so puts the crystal too low against that mixture.", "The magnetic order is undecided, since the lowest states are too close to rank with confidence.", "The gap depends on the order: in r²SCAN and on the same k-points, another state, with opposed spins and no net moment, has a gap that is 0.06 eV wider."], "on_the_method": {"known_error": "None applies, since it gives no value."}}, "run_times": {"this_property": ["The learned potential PET-OMat, first guess at the structure, which DFT may not use (8 atoms): 11 s on 4 vCPUs (Intel Xeon).", "The learned potential PET-OMat, screening and relaxations of candidate slabs, 3 runs (at most 96 atoms): from 32 s (1 face) to 3.1 min (12 faces) on 16 vCPUs, summing to 4.4 min.", "r²SCAN relaxation in a fixed cell, 8 runs (spin-polarised, cell with vacuum): from 52 s (24 atoms, 18 k-points, 4 steps) to 2.4 min (40 atoms, 18 k-points, 7 steps) on 16 vCPUs, summing to 12 min.", "r²SCAN single point, 9 runs (spin-polarised, cell with vacuum): from 31 s (24 atoms, 21 k-points) to 93 s (48 atoms, 21 k-points) on 16 vCPUs, summing to 8.3 min.", "r²SCAN single point, 5 runs (spin-polarised): from 15 s (8 atoms, 224 k-points) to 98 s (24 atoms, 8 k-points, cell with vacuum) on 4 vCPUs, summing to 4.3 min.", "r²SCAN single point with band energies, 4 runs (bands at 21 k-points, spin-polarised, cell with vacuum): from 86 s (40 atoms, 28 k-points) to 2.4 min (40 atoms, 21 k-points) on 16 vCPUs (AMD EPYC), summing to 7.6 min.", "r²SCAN single point with band energies, 2 runs (8 atoms, bands at 1 k-point, spin-polarised): 12 s (75 k-points) and 17 s (128 k-points) on 4 vCPUs (Intel Xeon).", "HSE06 single point with band energies (8 atoms, 75 k-points, bands at 5 k-points, spin-polarised): 28 s on 16 vCPUs (AMD EPYC).", "HSE06 single point with band energies (8 atoms, 75 k-points, bands at 1 k-point, spin-polarised): 28 s on 16 vCPUs (AMD EPYC).", "HSE06 single point, 3 runs (8 k-points, spin-polarised, cell with vacuum): from 2.8 min (24 atoms) to 4.8 min (32 atoms) on 16 vCPUs (AMD EPYC), summing to 11 min.", "Together these used 12 vCPU-hours.", "These runs were for 4 cuts of its faces together."]}}